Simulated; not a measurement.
{"formula": "ZnInGaTe2Se2", "space_group": "C2", "property": "electronic permittivity and Born charges", "method": {"name": "HSE06 perturbation theory, with the ions held, on the structure from r²SCAN+rVV10", "program": "dft", "known_error": "In our tests of HSE06 on 19 crystals without moments, the electronic permittivity was typically 2% from the measured one, and at worst 35% too low."}, "notes": ["The indices and the reflectance, at normal incidence, hold well below the gap and above the vibrations, and the polarisability is by Clausius and Mossotti's relation. A single permittivity is a mean over directions, and the single index and the reflectance follow from the mean electronic permittivity. The principal indices are listed lowest first, and the birefringence is their spread.", "Tensors have x along a and y in the plane of a and b, and a Born tensor is that of the atom at its site's listed position, with a row for each direction of the field.", "The structure's stability wasn't tested in HSE06.", "The values leave out spin–orbit coupling.", "The remaining notes are on the crystal's structure and ground state.", "The gap in r²SCAN+rVV10 is typically 20 to 30% too narrow, by our tests.", "With spin–orbit coupling a gap in r²SCAN+rVV10 is usually too narrow, so it needn't be nearer the real one than the gap without."], "caution": "Some of these results are doubtful; see the notes after them.", "structure": {"cell": {"a": 8.259, "b": 11.351, "c": 5.954, "beta": 133.82}, "sites": [["Zn", "2a", 0, 0, 0], ["In", "2a", 0, 0.503, 0], ["Ga", "2b", 0, 0.7655, 0.5], ["Te", "4c", 0.2184, 0.1463, 0.4764], ["Se", "4c", 0.2372, 0.8701, 0.9943]], "relaxed_in": "r²SCAN+rVV10", "starting_structure": "a calculated one from the Open Quantum Materials Database"}, "values": {"electronic_permittivity": 7.39, "refractive_index": 2.72, "principal_refractive_indices": [2.694, 2.722, 2.739], "birefringence": 0.045, "reflectance_below_the_gap": 0.214, "electronic_polarisability_Å3_per_formula_unit": 32.7, "electronic_permittivity_tensor": [[7.47, 0, 0.05], [0, 7.26, 0], [0.05, 0, 7.44]], "born_charges_e": [{"site": "Zn", "mean": 2.12, "tensor": [[2.17, 0, 0.29], [0, 1.99, 0], [-0.46, 0, 2.18]]}, {"site": "In", "mean": 2.83, "tensor": [[2.81, 0, -0.4], [0, 2.76, 0], [0.62, 0, 2.92]]}, {"site": "Ga", "mean": 2.58, "tensor": [[2.44, 0, 0.27], [0, 2.85, 0], [-0.25, 0, 2.44]]}, {"site": "Te", "mean": -1.64, "tensor": [[-1.22, -0.76, 0.02], [-0.5, -1.64, -0.03], [0.1, 0, -2.06]]}, {"site": "Se", "mean": -2.12, "tensor": [[-2.49, 0.02, -0.1], [-0.02, -2.16, -0.75], [-0.05, -0.47, -1.71]]}]}, "ground_state": {"method": "r²SCAN+rVV10", "program": "dft", "energy_above_hull_meV_per_atom": 28, "magnetic_order": "none"}, "notes_on_the_results": {"notes": ["Those differ slightly, which adds to the error of any difference between the runs, and can by itself fail a check.", "The field's first k-mesh was too coarse, so HSE06's response is from a finer one.", "Where the gap without exact exchange is narrow or closed, as it is here, HSE06's electronic permittivity can be far off."]}, "run_times": {"this_property": ["HSE06 single point (7 atoms, 36 k-points): 19 s on 16 vCPUs (AMD EPYC).", "HSE06 DFPT permittivity and Born charges with their ground state (7 atoms, 36 k-points): 13 min on 16 vCPUs (Intel Xeon).", "r²SCAN DFPT permittivity and Born charges with their ground state (7 atoms, 36 k-points): 4.2 min on 4 vCPUs (Intel Xeon).", "r²SCAN DFPT permittivity and Born charges with their ground state (7 atoms, 128 k-points, 432-point k-mesh for the density and further k-points of its own for the field's response): 72 s on 16 vCPUs (AMD EPYC).", "HSE06 DFPT permittivity and Born charges with their ground state (7 atoms, 200 k-points, further k-points of its own for the field's response): 11 min on 32 vCPUs (Intel Xeon).", "Together these used 10 vCPU-hours."]}}